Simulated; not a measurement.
{"formula": "Sr3Pm2UP6", "space_group": "C2/m", "property": "Bader charges", "method": {"name": "r²SCAN+rVV10, with Bader's analysis of the density", "program": "our DFT code", "known_error": "In our tests on ten compounds of lanthanides with 4f in the core, our DFT code's charge on the lanthanide was 0.03 to 0.08 e higher than VASP's, and no other element's differed by more."}, "notes": ["A Bader charge is not an oxidation state: in a salt it's usually smaller, and in an alloy it also counts how the atoms share the space.", "Our own script averages the atoms' charges, and gives any maximum of the density on a bond between two like atoms of a non-metal or metalloid to those atoms.", "The values leave out spin–orbit coupling.", "The remaining notes are on the crystal's structure and ground state.", "Pm is calculated as trivalent, with its 4f electrons held in the core, so their moment and levels are left out. Its PAW file is pslibrary's, regenerated with an added f projector that was set by agreement with VASP.", "With spin–orbit coupling a gap in r²SCAN+rVV10 is usually too narrow, so it needn't be nearer the real one than the gap without.", "The ground state's values with spin–orbit coupling are our DFT code's without it, plus the changes that VASP finds in r²SCAN, since our DFT code can't add it with our PAW files that hold 4f electrons in the core."], "caution": "The crystal's structure or ground state is in some doubt; see the notes after the results.", "structure": {"cell": {"a": 7.211, "b": 12.482, "c": 7.356, "beta": 109.13}, "sites": [["Sr", "2a", 0, 0, 0], ["Sr", "4g", 0, 0.3293, 0], ["Pm", "4h", 0, 0.166, 0.5], ["U", "2d", 0, 0.5, 0.5], ["P", "4i", 0.2637, 0, 0.7184], ["P", "8j", 0.2285, 0.3443, 0.7195]], "relaxed_in": "r²SCAN+rVV10", "starting_structure": "a calculated one from the Alexandria database"}, "values": {"mean_charges_e": {"Sr": 1.43, "Pm": 1.74, "U": 1.85, "P": -1.6}, "mean_basin_volumes_Å3": {"Sr": 19.3, "Pm": 19.4, "U": 19.5, "P": 32.8}}, "ground_state": {"method": "r²SCAN+rVV10", "program": "our DFT code", "energy_above_hull_meV_per_atom": 29, "magnetic_order_without_4f_moments": "none"}, "notes_on_the_results": {"notes": ["The remaining notes are on the crystal's structure and ground state.", "The ground state's band edges weren't searched for again with spin–orbit coupling, so its gap with that may be too wide.", "At its size, the gap in r²SCAN+rVV10 is typically 20 to 40% too narrow, by our tests, and can be under half the real one."]}, "run_times": {"this_property": ["Our DFT code, r²SCAN+rVV10 single point with Bader charges (12 atoms, 5×5×5 k-mesh): 21 s on 16 vCPUs (Intel Xeon)."]}}